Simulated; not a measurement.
{"formula": "YRh5InAs2", "space_group": "P4/mmm", "property": "optical response and colour of a metal", "method": {"name": "r²SCAN", "program": "dft", "known_error": "In our tests on 21 metals, its reflectance near 633 nm missed the measured one by 4 percentage points in the median, but by 19 to 28 in copper, TiN and AuAl₂, and in an earlier test by 38 in VN."}, "notes": ["The spectrum is that of independent particles, without local fields or spin–orbit coupling. The free electrons' damping isn't calculated, but taken as 0.1 eV. The transitions between bands are smeared by 0.1 eV, and their lifetimes, which would smooth peaks and dips, are left out.", "A reflectance is a flat surface's at normal incidence, and the colour is that of its mirror reflection in daylight. They and ε are means over polarisations. The film is free-standing and has that mean ε, and the sunlight is AM1.5G. The sphere is far smaller than the wavelength, and a value for a range is a mean over photon energy.", "The lowest plasmon is taken as the first energy at which ε₁ rises through zero with an ε₂ under 2, or under 5 if that zero is sharp. The strongest peak of energy loss can lie far higher. Over 8 eV ε₁ often grazes zero, so the plasmon can be many eV wide, and another zero could have counted. Its energy hasn't been tested against measurement."], "structure": {"cell": {"a": 4.144, "c": 8.614}, "sites": [["Y", "1a", 0, 0, 0], ["Rh", "1d", 0.5, 0.5, 0.5], ["Rh", "4i", 0, 0.5, 0.2801], ["In", "1b", 0, 0, 0.5], ["As", "2h", 0.5, 0.5, 0.1456]], "relaxed_in": "r²SCAN", "starting_structure": "a calculated one from the Alexandria database"}, "values": {"unscreened_plasma_energy_of_free_electrons_eV": 3.2, "least_unscreened_plasma_energy_over_polarisations_eV": 2.79, "polarisation_of_plasmon_and_onset": "across c", "lowest_plasmon_eV": 13.54, "interband_onset_eV": null, "reflectance_percent": {"450 nm": 55, "550 nm": 62, "633 nm": 65, "650 nm": 65}, "permittivity_at_633_nm": {"ε1": -7.1, "ε2": 25}, "interband_ε2": {"0.5 eV": 59, "0.75 eV": 28, "1 eV": 41, "1.25 eV": 50, "1.5 eV": 42, "2 eV": 25, "3 eV": 12, "5 eV": 7.0}, "plasmonic_quality_−ε1/ε2_at_633_nm": 0.28, "colour_CIELAB": {"L*": 83, "a*": 1, "b*": 6, "C*": 6}, "sunlight_absorbed_by_an_opaque_piece_percent": 38, "daylight_through_a_10_nm_film_percent": 21, "width_of_hyperbolic_range_eV": 0.0, "absorption_of_a_small_sphere_in_water_um2_per_um3": {"400 to 700 nm": 16, "700 to 1350 nm": 3.0}, "mean_interband_ε2_from_800_to_2500_nm": 42}, "ground_state": {"method": "r²SCAN", "program": "dft", "energy_above_hull_meV_per_atom": 53, "magnetic_order": "none"}, "notes_on_the_results": {"notes": ["The free electrons' plasma energy is 3.20 eV (3.4 across c and 2.8 along c). The plasmon is given for light polarised across c, where the crystal conducts best. That polarisation's ε₁ first rises through zero at 0.66 eV, but with an ε₂ of 37 that is too damped to count as a plasmon. The lowest zero that is sharp, or has little loss, is the plasmon at 13.54 eV.", "Up to 8 eV, the mean ε₂ of the transitions between bands has a local peak of 53 at 1.3 eV. For light polarised across c, the ε₂ of the transitions between bands is already over 1 at 0.3 eV, the lowest energy that is looked at, so no onset is given. A clear window, in which it stays under 1 just above the plasmon, is looked for only where the plasmon lies under 5 eV.", "At 633 nm, by axis, ε is −11 + 21i across c and 0.91 + 34i along c. Depending on the polarisation, it reflects 66% across c and 62% along c, a contrast of 5 points by the unrounded values.", "The absorption of a small sphere of it in water has no strong, clear peak between 0.5 and 5 eV, but rises to 55 μm² per μm³ by 5 eV. The sphere's plasmon needs ε₁ near −3.5 and a small ε₂.", "From 6.63 eV to 7.80 eV, ε₁ is negative for one polarisation and positive for another, and that is the widest of several such stretches. But to count as hyperbolic it has to be larger in size than ε₂ in both, and no such range is 0.05 eV wide. Within that stretch it comes nearest at 7.03 eV, where ε is 1.1 + 6.2i across c and −1.2 + 6.7i along c."]}, "run_times": {"this_property": ["r²SCAN single point with independent-particle optics (9 atoms, 384 k-points, 192-point k-mesh for the optics, 146 bands, k·p interpolation between the k-points): 85 s on 4 vCPUs (AMD EPYC)."]}}